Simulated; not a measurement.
{"formula": "C11H14N2O6S", "space_group": "P2_1", "property": "orbital make-up of the electronic states", "method": {"name": "r²SCAN+rVV10, with Löwdin's projections of the states", "program": "our DFT code", "known_error": "In our tests on 61 crystals, our DFT code and VASP agreed within 0.05 eV on a centre and 1 point on a share nine times in ten, but another choice of orbitals often changes a share by 10 to 60% of itself, and typically moves a centre by 0.1 eV, or by 0.3 for an early metal's d and 0.7 for a metal's p."}, "notes": ["Our DFT code projects the states on free atoms' orbitals, made orthogonal by Löwdin's method, and our own script averages over energy, so counts and shares are approximate.", "A shell's centre is the mean energy of the middle 80% of its filled states, over all its element's atoms, and its marks are the means around their 10% and 90% points. Its count includes its share of the bonds, so a formally empty shell has one too.", "Energies are from the valence-band top, and states are counted down to −12 eV. A shell may have gaps between its marks, so its centre is a mean and needn't be a level. Weight in a distant band can pull a mark far out, and the centre too.", "The shares of the highest filled and the lowest empty state are means over any states that are degenerate with them. Those within 0.3 eV can differ, since a flatter band nearby can outweigh that state.", "The rest of the states lies in shells that aren't named, such as most elements' outer s, or in no orbital, as between the atoms.", "The remaining notes are on the crystal's structure and ground state.", "In a crystal of molecules, the gap in r²SCAN+rVV10 was typically 35 to 45% narrower than by G₀W₀ in our tests."], "caution": "Some of these results are doubtful; see the notes after them.", "structure": {"cell": {"a": 7.04, "b": 8.991, "c": 10.821, "beta": 107.37}, "sites": [["C", "2a", 0.004, 0, 0.4471], ["C", "2a", 0.0227, 0.6102, 0.9247], ["C", "2a", 0.0543, 0.391, 0.6488], ["C", "2a", 0.0791, 0.7809, 0.3403], ["C", "2a", 0.1814, 0.4888, 0.9524], ["C", "2a", 0.1943, 0.9973, 0.5318], ["C", "2a", 0.2713, 0.7787, 0.4243], ["C", "2a", 0.3028, 0.4925, 0.097], ["C", "2a", 0.3299, 0.888, 0.5202], ["C", "2a", 0.3478, 0.2829, 0.3994], ["C", "2a", 0.468, 0.3797, 0.1193], ["H", "2a", 0.0316, 0.6955, 0.2668], ["H", "2a", 0.1009, 0.5845, 0.5441], ["H", "2a", 0.1056, 0.3813, 0.9324], ["H", "2a", 0.2347, 0.1555, 0.0584], ["H", "2a", 0.2052, 0.462, 0.1544], ["H", "2a", 0.2113, 0.3085, 0.3235], ["H", "2a", 0.2422, 0.0792, 0.6083], ["H", "2a", 0.2356, 0.8573, 0.8511], ["H", "2a", 0.3203, 0.2839, 0.4933], ["H", "2a", 0.3217, 0.0405, 0.8487], ["H", "2a", 0.3637, 0.6035, 0.1241], ["H", "2a", 0.373, 0.6925, 0.4144], ["H", "2a", 0.3835, 0.6034, 0.8698], ["H", "2a", 0.4032, 0.1745, 0.3803], ["O", "2a", 0.0351, 0.7249, 0.8676], ["O", "2a", 0.1242, 0.0783, 0.0284], ["O", "2a", 0.3344, 0.2433, 0.805], ["O", "2a", 0.4299, 0.4547, 0.687], ["O", "2a", 0.4304, 0.2433, 0.1089], ["O", "2a", 0.4867, 0.3976, 0.3948], ["N", "2a", 0.3094, 0.5049, 0.8712], ["N", "2a", 0.3484, 0.9299, 0.8556], ["S", "2a", 0.2988, 0.3927, 0.7531]], "relaxed_in": "r²SCAN+rVV10", "starting_structure": "a measured one from the Crystallography Open Database"}, "values": {"filled_shells": {"C 2p": {"electrons_per_atom": 2.6, "centre_eV": -5.12, "lower_mark_eV": -9.1, "upper_mark_eV": -1.3}, "H 1s": {"electrons_per_atom": 0.6, "centre_eV": -6.02, "lower_mark_eV": -10.0, "upper_mark_eV": -3.0}, "O 2p": {"electrons_per_atom": 4.6, "centre_eV": -3.88, "lower_mark_eV": -7.8, "upper_mark_eV": -1.4}, "N 2p": {"electrons_per_atom": 4.0, "centre_eV": -5.23, "lower_mark_eV": -9.8, "upper_mark_eV": -1.1}, "S 3p": {"electrons_per_atom": 1.5, "centre_eV": -7.27, "lower_mark_eV": -10.2, "upper_mark_eV": -4.1}}, "shares_within_0.3_eV_of_the_valence_band_top_percent": {"C 2p": 57, "O 2p": 28, "N 2p": 11, "H 1s": 3, "the rest": 2}, "shares_within_0.3_eV_of_the_conduction_band_bottom_percent": {"C 2p": 72, "O 2p": 10, "S 3p": 4, "N 2p": 3, "H 1s": 2, "the rest": 9}, "shares_of_the_highest_filled_state_percent": {"C 2p": 56, "O 2p": 29, "N 2p": 11, "H 1s": 3, "the rest": 2}, "shares_of_the_lowest_empty_state_percent": {"C 2p": 73, "O 2p": 8, "S 3p": 4, "N 2p": 3, "H 1s": 2, "the rest": 10}}, "ground_state": {"method": "r²SCAN+rVV10", "program": "our DFT code", "energy_above_hull_meV_per_atom": 210, "magnetic_order": "none"}, "notes_on_the_results": {"notes": ["What a shell has below the lowest energy that is counted, as in the 2s bands of N, O and F, is left out, so its count can be short. That limit may run through a band here, so the marks and centres of S 3p may depend on it."]}, "run_times": {"this_property": ["Our DFT code, r²SCAN+rVV10 single point with density of states (68 atoms, 36 k-points, 378-point k-mesh for the density of states): 7.7 min on 16 vCPUs (Intel Xeon)."]}}